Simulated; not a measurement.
{"film": "Mo", "face": "Mo(110)", "precursor": "MoCl4", "co_reactants": ["AlH3(N(CH3)3)"], "about": "A calculated cycle of thermal atomic layer deposition (ALD), in growth on one face of the film itself, so it says nothing of nucleation on another material. Its values are calculated, and use a measurement only where they say so. The precursor and the process may never have been tried, and volatility wasn't calculated. * marks an adsorbed species, (g) a gas and (s) a solid. Formulas show which atoms are joined, and no multiple bonds.", "caveat": "In rev-vdW-DF2's tests of this slab with Cl, CO and an adatom, a finer k-mesh than the energies' moved an energy of adsorption by up to 0.03 eV (1.5%), a wider cell (where the site was the same) by 0.02 eV (0.8%), and more held layers by 0.02 eV (0.9%), where the percentages are of those energies' mean size.", "series": ["Thermal ALD on Mo(110) with AlH3(N(CH3)3), in which the metal's precursor changes", "Thermal ALD on Mo(110) from MoCl4, in which the co-reactant changes", "Thermal ALD from MoCl4 and AlH3(N(CH3)3), in which the film or its face changes"], "conditions": "MoCl4 at 10 Pa for 2 s, then AlH3(N(CH3)3) at 100 Pa for 10 s, each followed by 5 s in vacuum. Single MoCl4 units are in equilibrium with larger molecules, which are taken to land as such units with no barrier.", "method": {"slab": "The slab was cut from the crystal at rev-vdW-DF2's lattice (a = 3.149 Å), and is 6.7 Å thick, with its lowest 50% of atoms held.", "dft": "Plane-wave PAW DFT in our DFT code. Each adsorbed fragment and each step was calculated alone on a slab about 11 to 14 Å wide. Learned potentials proposed poses and paths, and rev-vdW-DF2 gave the structures and the adsorbates' harmonic vibrations. r²SCAN+rVV10, optB88-vdW and RPBE are single points on those. optB88-vdW is close kin to rev-vdW-DF2, so their agreement shows little. RPBE has no dispersion, and can leave a molecule unbound on those structures, which acts as a false barrier to its landing, so its kinetics means little for bulky precursors.", "network": "The steps were listed by rule: the loss of each ligand, the scissions of small fragments, chosen transfers of H and of ligands, and the ways to volatile products. A step outside that list may be faster. A metal complex or silane that any of our cycles doses is taken only in the pose in which it lands, even where a step makes it on the face. Some have a form that is lower by 0.2 to about 2 eV, so such a step can be far too slow. A larger ligand breaks down only by the one or two routes that a rough search with the learned potential PET-MAD found easiest, and takes H in one order. That choice matters: for one Ru precursor, adding other cycles' carbon fragments cut the growth 7 to 600 times, and the precursor's own deposition thousands of times. The co-reactant by itself runs on all this cycle's steps, which depend on the precursor's ligands, so its own deposit, and whether growth counts as self-limited, can differ greatly between cycles on one face.", "rates": "Harmonic transition-state theory, on the adsorbates' own modes less a saddle's lowest, with those under 50 cm⁻¹ raised to that, and ideal gases with their full entropy. There's no tunnelling, and equivalent paths count once. Diffusion and a molecule's landing in its adsorbed state are assumed to have no barrier. An atom joins or leaves a solid, with no barrier, as a bare adatom. On a flat face a lone one usually lies well above the solid, so the last ligand may leave more easily at a real step or island. A metal atom can also do so with one of the face's O, as at a kink, and in a further run with one halogen. Either can give etching, which may or may not be real. Where DFT's layers of a compound film's own elements, or of Al or Zn, gather into islands, atoms also pass straight between those and the solids, which can speed etching as well as growth, though a step's values are a lone adatom's. Other atoms first have to leave theirs.", "simulation": "Our own mean-field rate equations, with 15 sites a nm² and nothing fitted to measurements, ran from the clean face for up to 100 cycles. Residues can go on building up for thousands, so even a growth that isn't marked as still changing may later fall, or stop. By-products never return, one with a metal, Si or B but no C or H leaves no faster than its vapour pressure in that functional allows (where it isn't also a reactant, and the calculated solids and 100 Pa of O2 can make it up; RPBE's is often many powers of ten above the others', and can give false etching), and the face keeps its structure. In a cycle, residues stay on top and block the face, and a solid that their chemical potentials favour is only noted. The precursor was also run by itself, on the steps that all its cycles on this face share, and once more with its metal's carbides, nitrides, oxides and phosphides free to grow and one atomic layer of the film within reach. Any carbon of its own can also become graphite, with no barrier, in a third such run, and in no other. In those three its own O, and its N except on a nitride, are crowded as its other fragments are. No other solid has a surface of its own, so the model can miss the growth of an oxide that ends a real window. The cycles ended sooner only where they repeated exactly, or were very slow to integrate. Any others are marked as still changing if their deposit varied by over 5% plus 0.005 atoms a nm² in the last 30, unless they swing. A swing's mean can depend on the time steps. Bare foreign adatoms that are under 1e-20 a site name no solid, unless the face also holds islands of them, or bare carbon chains.", "crowding": "A fragment's binding weakens as in DFT's layers of it, or of one with the same two or more atoms other than H, and steeply beyond the densest, which a small cell can make too sharp for a large ligand. Any other, and NH3, is raised by the layer's spreading pressure times its van der Waals footprint, and if it's volatile by at most its binding. Any attraction in DFT's layers is left out, unless single atoms gather into islands. A gas with a calculated vapour pressure counts as volatile above 1e-4 Pa, a sharp switch that can itself start or stop the growth. Only this cycle's own layers lend their curves, so another cycle on this face may crowd the same fragment differently. A molecule that may lie on top of the layer takes almost no room, so one that evaporates slowly can pile up past a layer. A metal complex's saddle is raised as its reactants are, and any other by the mean of its two sides. There are no hydrogen bonds between unlike species, so NH3 and H2O are hindered too much. In 5678 of our rev-vdW-DF2 calculations of a fragment or a saddle in a layer of another, made after this rule was chosen, the mean rise was 0.52 eV, and 0.80 eV by this rule, whose mean error was 0.50 eV (77% of the rises' mean size). 40% of those layers were of O, CO, Cl or F, and 75% on pure metals. A full layer can jam, since a step's products need their whole size in it, which can give a false lack of growth. Growth can be very sensitive to those sizes: making one residue 7% smaller cut one cycle's a hundredfold, and giving fragments that differ only in H their own sizes, in place of one, moved some onsets by over 200 K, in several functionals alike. The model also assumes that H crowds only H, that bare metal atoms crowd only each other, that a co-reactant's own O, N, halogen, Si, B, Al or Zn species crowd only each other (but for O beside a halide or oxide precursor), and that all the rest crowd each other. In DFT's layers those groups do crowd each other. The assumption stands in for a real layer's defects and for reactions on top of it, so the groups' amounts can add up to more than a real face holds. One further run has a single group. Where a layer was calculated in two cells, and its lone fragment binds more strongly in the wider one than in the narrower, that gain is left out, as is any smaller repulsion. Once off its Al, the alane's amine is crowded with the precursor's residues, on its own layer's curve, but is raised by at most its binding."}, "checks_against_measurements": ["This model missed our pass mark against published processes (70% of each outcome right, and temperatures within 50 K, better than guessing their median and 75% in order). So did an earlier version, whose cases guided its changes. It ran at its own doses, on flat faces, and is fitted to no case, but wasn't built blind to any. Growth counted, self-limited or not, at any temperature that the paper tried, unless one foreign solid stayed favoured. The figures are rev-vdW-DF2's. Its new cases are too few for a pass. Of 6 processes that grew the metal, it grew it in 3, but all of those are just old cases with one more dose. In 6 that grew an oxide or a nitride, it grew no metal, but nothing else either. For 7 precursors, its temperatures of decomposition were a mean 219 K from the published ones (42% of the absolute temperature; +162 K with its sign), or 120 K (23%; +40 K) if their carbon can become graphite, against 85 K for guessing their median. Many of the published ones are only upper bounds, and one is disputed. On the old cases, which are no test of the changes, it grew the metal in 19 of the 24 that did (RPBE in 4, and rev-vdW-DF2 in 2 if every adsorbate crowds every other), and wrongly in 3 of the 11 that didn't. It was off by 78 K (16%; +58 K) in 18 lowest reported temperatures of growth, against 47 K for guessing, and by 267 K (50%; +255 K) in 8 of decomposition, or 126 K (24%; +37 K) with graphite, against 86 K. Temperatures outside 50 to 650 °C count as those ends, and without graphite 9 of the 15 precursors didn't decompose below 650 °C. Most of the processes that grew the metal burn the ligands of Ru, Rh or Ir, and none confirms the model's growth from a chloride, or of a silicide or an aluminide.", "Against the tabulated enthalpies of 26 whole reactions of 12 precursors (halides, carbonyls and RuO₄), for each molecule of precursor, the mean absolute error was 1.57 eV (47% of the mean size) in rev-vdW-DF2, 1.59 (47%) in r²SCAN+rVV10, 1.94 (57%) in optB88-vdW and 1.76 (52%) in RPBE. Every one was too far uphill in every method, so the methods' spread doesn't show this error. VASP repeated three of them in all but RPBE, and was a further 0.05 to 0.36 eV uphill (2% to 13% of the error). In rev-vdW-DF2, 93 differences between them of over 0.3 eV (5.1 on average) were 15% off, and 95% had the right sign. So rev-vdW-DF2 missed our pass mark (0.5 eV and 15%). For 3 that burn two precursors' ligands, the mean absolute error was 5.53 eV (8.9% of the mean size) in rev-vdW-DF2, 4.46 (7.1%) in r²SCAN+rVV10, 5.67 (9.1%) in optB88-vdW and 4.88 (7.8%) in RPBE. So rev-vdW-DF2 missed our pass mark (the same).", "Against 15 barriers of small molecules on Ru, Rh, Ir and NiAl, derived from measurements (three are those of functionals that match molecular beams, one of them RPBE), the mean absolute error was 0.41 eV (46% of the mean size) in rev-vdW-DF2, 0.50 (55%) in r²SCAN+rVV10, 0.35 (39%) in optB88-vdW and 0.16 (18%) in RPBE. On average rev-vdW-DF2 put the 7 from the gas 0.56 eV (77%) too low, the 5 splittings on the surface 0.29 eV (31%) too low and the 3 recombinations 0.28 eV (22%) too high. In rev-vdW-DF2, 29 differences between them of over 0.2 eV (0.87 on average) were 58% off, and 86% had the right sign. So rev-vdW-DF2 missed our pass mark (0.2 eV and 25%, with differences under 50% off and 85% right in sign). RPBE met it. Trends between faces are barely tested. No measured case had a halogen, a precursor or a large ligand, or was on Mo or a silicide.", "Against 9 binding energies of H, O and small molecules on Ru, Rh and Ir, derived from measurements, the mean absolute error was 0.33 eV (29% of the mean size) in rev-vdW-DF2, 0.49 (43%) in r²SCAN+rVV10, 0.33 (29%) in optB88-vdW and 0.29 (25%) in RPBE. In rev-vdW-DF2, all of them were too strong. RPBE's error is mostly that of NH₃ and two alkanes, which it binds too weakly or not at all. In rev-vdW-DF2, 7 differences between them of over 0.2 eV (0.61 on average) were 25% off, and 100% had the right sign. So rev-vdW-DF2 missed our pass mark (0.2 eV and 25%, with differences under 50% off and 85% right in sign). Trends between faces are barely tested. No measured case had a halogen, a precursor or a large ligand, or was on Mo or a compound."], "this_network": {"fragments": 73, "steps": {"with a saddle": 93, "with no saddle on their lowest proposed path": 8, "with an estimated top": 6, "dropped, since a fragment of theirs falls apart by itself": 3, "left out for want of a value": 4}, "layers": 15, "left_out": ["AlH2(N(CH3)3)* → AlH2* + N(CH3)3*", "AlH3Cl* + MoCl3* → MoHCl3* + AlH2Cl*", "MoCl* + H* → Mo* + HCl*", "MoHCl3* + H* → MoCl3* + H2*"]}, "how_steps_are_given": "Each functional's list is the reaction energy and the barrier (electronic, in eV), and log10 of the rate constant per second at 200, 300 and 400 °C. All are for the bare face, and count from reactants that lie apart, so crowding changes them. A rate is the constant times each reactant's coverage, and a landing's is for one site at its dose's pressure. The bonds and the prefactor are rev-vdW-DF2's, and the prefactor goes with the electronic barrier at 300 °C. The lists of fastest steps rank only scissions, chosen transfers and desorption, and not additions or most other reverse steps, which may be faster.", "cycle": {"simulation": "rev-vdW-DF2's at 50 °C", "outcome": "growth, with solid AlN favoured; the co-reactant by itself, from the clean face, goes on depositing its own metal", "its mean cycle's balance for each Mo atom, to two figures, without traces but with side reactions, which an endless supply of gas can make huge": "1.3 AlH3(N(CH3)3)(g) + 0.94 MoCl4(g) → Mo(s) + 1.3 AlCl3(g) + 1.3 N(CH3)3(g) + 2 H2(g)", "doubt": "For its gases to leave at 50 °C, the model's crowding has to weaken their binding: AlCl3's by at least 1.3 eV. On a real face they may stay, or react in another way.", "route": "One closed route along that cycle's net flows, for one unit of Mo. Others run beside it, so its net reaction needn't be the balance.", "net": {"reaction": "4/3 AlH3(N(CH3)3)(g) + MoCl4(g) → Mo(s) + 4/3 AlCl3(g) + 4/3 N(CH3)3(g) + 2 H2(g)", "electronic energy, and free energy at 200, 300 and 400 °C with each gas at 1 bar, in eV": {"rev-vdW-DF2": [-3.51, -4.86, -5.12, -5.38], "r²SCAN+rVV10": [-3.29, -4.64, -4.9, -5.16], "optB88-vdW": [-3.28, -4.62, -4.88, -5.14], "RPBE": [-3.44, -4.78, -5.04, -5.3]}, "agreement": "The functionals agree on the sign at 300 °C, where they differ by up to 0.24 eV, or 5% of its mean size.", "by_other_methods": {"about": "Enthalpy at 298 K, partly from measurement. The gases and the solid's free atoms are in each method, in Gaussians, with rev-vdW-DF2's vibrations. The atoms condense by their elements' measured enthalpies of sublimation (CRC Handbook, 2000), and a compound forms from its elements in rev-vdW-DF2. It has no spin–orbit coupling, whose lowering of a heavy atom would put deposition further downhill. No rate or simulation uses it. Against the tabulated enthalpies of 12 reductions of gaseous halides and oxides by H₂, the mean absolute error was 0.46 eV (20% of the mean size) in ωB97M-V, 0.55 (23%) in ωB97M(2) and 0.35 (15%) in CCSD(T). So ωB97M-V missed our pass mark (0.5 eV and 15%). On the 26 reactions by which the slabs' methods were checked, the mean absolute error was 0.72 eV (21% of the mean size) in ωB97M-V, 0.85 (25%) in ωB97M(2) and 0.32 (9.4%) in CCSD(T). On the 3 that burn ligands, the mean absolute error was 1.68 eV (2.7% of the mean size) in ωB97M-V, 1.68 (2.7%) in ωB97M(2) and 0.32 (2.1%) in CCSD(T) (on the 1 that gave a value). No scored case had Rh or Ir.", "enthalpy_at_25_°C_eV": {"CCSD(T)": -4.66, "ωB97M-V": -4.57, "ωB97M(2)": -4.28}}}, "doses": [{"dose": "MoCl4", "sum": "MoCl4(g) → MoCl4*", "steps": [{"step": "MoCl4(g) → MoCl4*", "rev-vdW-DF2": [-5.74, 0.0, 3.7, 3.7, 3.6], "r²SCAN+rVV10": [-5.91, 0.0, 3.7, 3.7, 3.6], "optB88-vdW": [-5.64, 0.0, 3.7, 3.7, 3.6], "RPBE": [-3.59, 0.0, 3.7, 3.7, 3.6]}]}, {"dose": "AlH3(N(CH3)3)", "sum": "4/3 AlH3(N(CH3)3)(g) + MoCl4* → Mo(s) + 4/3 AlCl3(g) + 4/3 N(CH3)3(g) + 2 H2(g)", "steps": [{"step": "AlH3(N(CH3)3)(g) → AlH3(N(CH3)3)*", "times": "4/3", "rev-vdW-DF2": [-3.54, 0.0, 4.9, 4.9, 4.9], "r²SCAN+rVV10": [-3.95, 0.0, 4.9, 4.9, 4.9], "optB88-vdW": [-3.43, 0.0, 4.9, 4.9, 4.9], "RPBE": [-2.6, 0.0, 4.9, 4.9, 4.9]}, {"step": "AlH3(N(CH3)3)* → AlH2(N(CH3)3)* + H*, with no saddle by assumption", "times": "4/3", "note": "Many starts of AlH3(N(CH3)3)* fell apart as they relaxed on the learned potential PET-MAD, so the simulation lets it split and rejoin with no saddle, beside any path that has one. DFT didn't test that.", "reaction_energy_eV": {"rev-vdW-DF2": -0.13, "r²SCAN+rVV10": -0.16, "optB88-vdW": -0.1, "RPBE": -0.16}}, {"step": "AlH2(N(CH3)3)* → AlH(N(CH3)3)* + H*", "times": "4/3", "note": "Its lowest proposed path had no saddle. Any further barrier is the height of a pose on that path over the lowest one. In DFT further bonds parted beyond its top.", "rev-vdW-DF2": [-0.19, 0.02, 12.8, 12.8, 12.7], "r²SCAN+rVV10": [-0.22, 0.0, 13.0, 13.0, 13.0], "optB88-vdW": [-0.16, 0.06, 12.3, 12.4, 12.4], "RPBE": [-0.2, 0.06, 12.3, 12.4, 12.4], "log10_prefactor": 12.9}, {"step": "AlH(N(CH3)3)* → Al(N(CH3)3)* + H*", "times": "4/3", "rev-vdW-DF2": [-0.2, 0.04, 12.9, 12.9, 12.9], "r²SCAN+rVV10": [-0.23, 0.03, 13.0, 13.0, 13.0], "optB88-vdW": [-0.18, 0.05, 12.7, 12.8, 12.8], "RPBE": [-0.21, 0.05, 12.7, 12.8, 12.8], "bonds_at_the_saddle": "Al–H 1.93 Å", "log10_prefactor": 13.3}, {"step": "Al(N(CH3)3)* → Al* + N(CH3)3*", "times": "4/3", "rev-vdW-DF2": [0.26, 0.94, 3.7, 5.3, 6.5], "r²SCAN+rVV10": [0.34, 1.09, 2.0, 4.0, 5.3], "optB88-vdW": [0.24, 0.91, 4.0, 5.6, 6.7], "RPBE": [0.74, 1.05, 2.5, 4.4, 5.7], "bonds_at_the_saddle": "Al–N 3.19 Å", "log10_prefactor": 13.6}, {"step": "MoCl4* → MoCl2* + 2 Cl*, with no saddle by assumption", "note": "Many starts of MoCl4* fell apart as they relaxed on the learned potential PET-MAD, so the simulation lets it split and rejoin with no saddle, beside any path that has one. DFT didn't test that.", "reaction_energy_eV": {"rev-vdW-DF2": -0.99, "r²SCAN+rVV10": -0.95, "optB88-vdW": -0.99, "RPBE": -1.17}}, {"step": "N(CH3)3* → N(CH3)3(g)", "times": "4/3", "rev-vdW-DF2": [1.18, 1.18, 4.9, 6.9, 8.2], "r²SCAN+rVV10": [1.34, 1.34, 3.1, 5.4, 7.0], "optB88-vdW": [1.24, 1.24, 4.2, 6.3, 7.8], "RPBE": [0.13, 0.13, 13.0, 13.1, 13.1], "log10_prefactor": 17.2}, {"step": "MoCl2* → MoCl* + Cl*", "rev-vdW-DF2": [0.04, 0.38, 8.8, 9.5, 10.0], "r²SCAN+rVV10": [-0.01, 0.35, 9.1, 9.8, 10.2], "optB88-vdW": [0.06, 0.4, 8.6, 9.3, 9.9], "RPBE": [0.11, 0.49, 7.7, 8.6, 9.2], "bonds_at_the_saddle": "Mo–Cl 2.88 Å", "log10_prefactor": 12.8}, {"step": "MoCl* → Mo* + Cl*", "rev-vdW-DF2": [-0.3, 0.09, 11.7, 11.9, 12.0], "r²SCAN+rVV10": [-0.32, 0.08, 11.8, 12.0, 12.1], "optB88-vdW": [-0.28, 0.09, 11.7, 11.9, 12.0], "RPBE": [-0.19, 0.14, 11.2, 11.5, 11.6], "bonds_at_the_saddle": "Mo–Cl 2.72 Å", "log10_prefactor": 12.7}, {"step": "Al* + Cl* → AlCl*", "times": "4/3", "rev-vdW-DF2": [0.35, 0.62, 6.5, 7.6, 8.4], "r²SCAN+rVV10": [0.35, 0.69, 5.7, 7.0, 7.9], "optB88-vdW": [0.31, 0.6, 6.7, 7.8, 8.6], "RPBE": [-0.07, 0.52, 7.5, 8.5, 9.2], "bonds_at_the_saddle": "Al–Cl 2.33 Å", "log10_prefactor": 13.1}, {"step": "AlCl* + 2 Cl* → AlCl3*, with no saddle by assumption", "times": "4/3", "note": "Many starts of AlCl3* fell apart as they relaxed on the learned potential PET-MAD, so the simulation lets it split and rejoin with no saddle, beside any path that has one. DFT didn't test that.", "reaction_energy_eV": {"rev-vdW-DF2": 1.15, "r²SCAN+rVV10": 1.17, "optB88-vdW": 1.08, "RPBE": 1.12}}, {"step": "AlCl3* → AlCl3(g)", "times": "4/3", "rev-vdW-DF2": [2.45, 2.45, -9.1, -4.7, -1.7], "r²SCAN+rVV10": [2.73, 2.73, -12.1, -7.2, -3.8], "optB88-vdW": [2.43, 2.43, -8.9, -4.6, -1.6], "RPBE": [1.31, 1.31, 3.1, 5.3, 6.9], "log10_prefactor": 16.8}, {"step": "2 H* → H2*, with no saddle by assumption", "times": "2", "note": "Many starts of H2* fell apart as they relaxed on the learned potential PET-MAD, so the simulation lets it split and rejoin with no saddle, beside any path that has one. DFT didn't test that.", "reaction_energy_eV": {"rev-vdW-DF2": 1.01, "r²SCAN+rVV10": 1.13, "optB88-vdW": 0.99, "RPBE": 0.95}}, {"step": "H2* → H2(g)", "times": "2", "rev-vdW-DF2": [0.4, 0.4, 10.5, 11.1, 11.6], "r²SCAN+rVV10": [0.49, 0.49, 9.5, 10.3, 10.9], "optB88-vdW": [0.35, 0.35, 11.0, 11.6, 11.9], "RPBE": [0.21, 0.21, 12.6, 12.8, 13.0], "log10_prefactor": 14.7}, {"step": "Mo* → Mo(s)", "reaction_energy_eV": {"rev-vdW-DF2": -1.12, "r²SCAN+rVV10": -1.18, "optB88-vdW": -1.03, "RPBE": -0.99}}]}]}, "competing_reactions": {"fastest_steps_of_each_reactant_and_ligand": {"MoCl4*": [{"step": "MoCl4* → MoCl2* + 2 Cl*, with no saddle by assumption", "values": "as above"}, {"step": "MoCl4* → MoCl3* + Cl*", "rev-vdW-DF2": [0.23, 0.23, 10.5, 11.0, 11.2], "r²SCAN+rVV10": [0.25, 0.25, 10.2, 10.8, 11.1], "optB88-vdW": [0.23, 0.23, 10.4, 10.9, 11.2], "RPBE": [0.02, 0.16, 10.8, 11.0, 11.3], "bonds_at_the_saddle": "Mo–Cl 3.28 Å", "log10_prefactor": 13.0}, {"step": "MoCl4* + Al* → MoCl3* + AlCl*", "note": "Its top is the highest of several saddles.", "rev-vdW-DF2": [0.58, 0.58, 7.2, 8.2, 8.9], "r²SCAN+rVV10": [0.6, 0.68, 5.9, 7.1, 8.0], "optB88-vdW": [0.54, 0.55, 7.2, 8.3, 9.0], "RPBE": [-0.05, 0.61, 6.6, 7.8, 8.5], "bonds_at_the_saddle": "Mo–Cl 2.44 Å, Cl–Al 2.87 Å", "log10_prefactor": 13.3}, {"step": "MoCl4* → MoCl4(g)", "rev-vdW-DF2": [5.74, 5.74, -42.1, -31.6, -24.3], "r²SCAN+rVV10": [5.91, 5.91, -43.9, -33.1, -25.5], "optB88-vdW": [5.64, 5.64, -41.0, -30.7, -23.5], "RPBE": [3.59, 3.59, -19.2, -12.7, -8.2], "log10_prefactor": 18.9}], "AlH3(N(CH3)3)*": [{"step": "AlH3(N(CH3)3)* → AlH2(N(CH3)3)* + H*", "rev-vdW-DF2": [-0.13, 0.08, 12.5, 12.6, 12.7], "r²SCAN+rVV10": [-0.16, 0.07, 12.6, 12.7, 12.7], "optB88-vdW": [-0.1, 0.1, 12.3, 12.4, 12.5], "RPBE": [-0.16, 0.08, 12.4, 12.5, 12.6], "bonds_at_the_saddle": "Al–H 1.90 Å", "log10_prefactor": 13.3}, {"step": "AlH3(N(CH3)3)* → AlH3* + N(CH3)3*", "rev-vdW-DF2": [0.57, 1.39, -1.0, 1.4, 3.1], "r²SCAN+rVV10": [0.66, 1.5, -2.2, 0.4, 2.3], "optB88-vdW": [0.53, 1.38, -0.9, 1.5, 3.2], "RPBE": [0.84, 1.48, -2.0, 0.6, 2.4], "bonds_at_the_saddle": "Al–N 3.16 Å", "log10_prefactor": 13.6}, {"step": "AlH3(N(CH3)3)* → AlH3(N(CH3)3)(g)", "rev-vdW-DF2": [3.54, 3.54, -19.6, -13.2, -8.7], "r²SCAN+rVV10": [3.95, 3.95, -24.0, -16.8, -11.8], "optB88-vdW": [3.43, 3.43, -18.3, -12.1, -7.8], "RPBE": [2.6, 2.6, -9.5, -4.9, -1.6], "log10_prefactor": 18.0}], "N(CH3)3*": [{"step": "N(CH3)3* → CH3N(CH2)CH3* + H*", "rev-vdW-DF2": [-0.74, 0.59, 7.9, 8.7, 9.3], "r²SCAN+rVV10": [-0.84, 0.62, 7.6, 8.4, 9.1], "optB88-vdW": [-0.63, 0.68, 6.9, 7.9, 8.6], "RPBE": [-0.49, 0.75, 6.2, 7.3, 8.1], "bonds_at_the_saddle": "C–H 1.49 Å", "log10_prefactor": 13.9}, {"step": "N(CH3)3* → N(CH3)3(g)", "values": "as above"}]}, "the_precursor_alone": {"about": "One dose and purge of the precursor on the clean face at 400 °C, in rev-vdW-DF2's simulation.", "gases_given_off_less_taken_up_per_nm2": {"MoCl4(g)": -2.7, "MoCl3(g)": 0.22}, "left_on_each_nm2": {"Cl*": 10}, "doubt": "For its gases to leave at 400 °C, the model's crowding has to weaken their binding: MoCl3's by at least 2.3 eV. On a real face they may stay, or react in another way.", "one_of_its_routes": "MoCl4(g) → Mo(s) + 4 Cl*", "steps": [{"step": "MoCl4(g) → MoCl4*", "values": "as above"}, {"step": "MoCl4* → MoCl2* + 2 Cl*, with no saddle by assumption", "values": "as above"}, {"step": "MoCl2* → MoCl* + Cl*", "values": "as above"}, {"step": "MoCl* → Mo* + Cl*", "values": "as above"}, {"step": "Mo* → Mo(s)", "values": "as above"}]}, "by_thermodynamics": {"about": "Each reactant's most favourable overall reaction by itself or with the film, whatever its rate, among the calculated solids and this network's gases, by rev-vdW-DF2's free energy at 300 °C.", "MoCl4": {"reaction": "Mo(s) + MoCl4(g) → 2 MoCl2(s)", "electronic energy, and free energy at 200, 300 and 400 °C with each gas at 1 bar, in eV": {"rev-vdW-DF2": [-2.56, -1.34, -1.11, -0.87], "r²SCAN+rVV10": [-2.52, -1.3, -1.07, -0.83], "optB88-vdW": [-2.7, -1.48, -1.25, -1.01], "RPBE": [-1.09, 0.12, 0.36, 0.59]}, "agreement": "The functionals disagree on the sign at 300 °C, where they differ by up to 1.61 eV, or 170% of its mean size."}, "AlH3(N(CH3)3)": {"reaction": "6 Mo(s) + AlH3(N(CH3)3)(g) → 3 Mo2C(s) + AlN(s) + 6 H2(g)", "electronic energy, and free energy at 200, 300 and 400 °C with each gas at 1 bar, in eV": {"rev-vdW-DF2": [-3.46, -7.13, -7.68, -8.24], "r²SCAN+rVV10": [-3.14, -6.81, -7.36, -7.92], "optB88-vdW": [-3.39, -7.07, -7.61, -8.17], "RPBE": [-2.32, -6.0, -6.54, -7.11]}, "agreement": "The functionals agree on the sign at 300 °C, where they differ by up to 1.14 eV, or 16% of its mean size."}}, "decomposition_in_the_gas": {"method": "Single points in Gaussian bases in our DFT code, on PBE0-D3(BJ) structures, for the single steps that a search with the learned potential OrbMol-v2 found likeliest. Saddles have transition-state theory's rates, and bonds that break without one a ceiling, from rejoining at every collision. The rates are for 10 Pa of the vapour in 100 Pa of N2, and are forward ones alone, so less is lost where the products rejoin. Surfaces, chains and routes of several steps aren't counted, and can be far faster. Against 5 measured rates of silanes' and aluminium alkyls' eliminations at high pressure, the rates were off by a mean factor of 18.1 in ωB97M-V, 19.8 in PBE0-D3(BJ) and 86.0 in r²SCAN-D4. As free-energy barriers, in ωB97M-V, 8 differences between them of over 0.2 eV (0.68 on average) were 29% off, and 100% had the right sign. So ωB97M-V missed our pass mark (tenfold, with differences under 50% off and 85% right in sign). No transition metal's rate was checked, nor the slowing at low pressure. These rates aren't in the simulation.", "MoCl4": {"fastest_at_400_°C": "MoCl4 → MoCl3 + Cl", "log10 of a ceiling on the calculated channels' forward rate per second at 200, 300 and 400 °C": {"ωB97M-V": [-19.1, -13.3, -9.4], "PBE0-D3(BJ)": [-20.2, -14.2, -10.2], "r²SCAN-D4": [-22.6, -16.1, -11.7], "ωB97M(2)": [-20.0, -14.1, -10.0], "CCSD(T)": [-18.8, -13.1, -9.2]}}, "AlH3(N(CH3)3)": {"fastest_at_400_°C": "AlH3(N(CH3)3) → AlH3 + N(CH3)3", "log10 of a ceiling on the calculated channels' forward rate per second at 200, 300 and 400 °C": {"ωB97M-V": [2.3, 4.2, 5.3], "PBE0-D3(BJ)": [2.3, 4.2, 5.3], "r²SCAN-D4": [2.0, 4.1, 5.2], "ωB97M(2)": [2.2, 4.2, 5.3], "CCSD(T)": [2.1, 4.1, 5.3]}}}}, "simulated_growth": {"about": "Simulated every 25 °C. Growth is the metal's atoms a nm² in the last cycle, and counts from 0.15. It's unlimited, as in chemical vapour deposition, if it's over 30 or if a dose of the precursor by itself still deposits over a quarter as much after 200 to 1,900 s of it, on the shared steps, which lack any traps or routes that this cycle's add. That deposit may then still be changing, by tenfold or more. What one reactant deposits otherwise is named at about that share, and etching is a net loss of the metal. Such rates assume an endless supply of gas. Self-limited growth needn't be saturated, since the cycle may clear the residues that stop a reactant by itself. A window is where growth is self-limited, the metal's share of the deposit is within 9 at.% of the film's, the precursor doesn't go on depositing with its residues, and no foreign solid is named. One is named only if it's favoured at the end of every dose (in unlimited growth, of the precursor's), among the elements and the incomplete set of compounds, nearly all binary, that were calculated. The face also has to hold over one atom a nm² of each of its foreign elements, even if only in whole ligands, so a solid may be favoured within a window too. Of several, the one that gains most for each of its atoms is named, though another may be more stable. Where the cycles swing, and no solid passes that test in all of them, one that passes it in over half of them is named. All four functionals put every checked deposition from a halide, a carbonyl or RuO4 too far uphill, by about half of its enthalpy's mean size, so a lack of growth, or etching, may be false even where they agree.", "doubt": "AlCl3 leaves as fast as its vapour pressure in the model allows at 50 °C in optB88-vdW. That rate is an upper bound, and the pressure can be several powers of ten off, so any etching, onset or end of growth there is unsure. At 50 °C in rev-vdW-DF2; 50 °C in optB88-vdW the cycles don't settle, but swing, and their mean is given. Such swings need the model's uniform layer, and may not be real. Whether rev-vdW-DF2 has a window rests on which adsorbates are assumed to crowd each other.", "rev-vdW-DF2": {"outcomes": {"50 °C": "growth, with solid AlN favoured; the co-reactant by itself, from the clean face, goes on depositing its own metal", "75 °C": "growth, off the film's composition, with solid MoC favoured; the co-reactant by itself, from the clean face, goes on depositing its own metal", "100 °C": "the cycles deposit an excess of the co-reactant's metal, off the film's composition, with solid Mo3Al8 favoured; the co-reactant by itself, from the clean face, goes on depositing its own metal", "125 to 275 °C": "the cycles deposit an excess of the co-reactant's metal, off the film's composition, with solid MoC favoured; the co-reactant by itself, from the clean face, goes on depositing its own metal", "300 to 650 °C": "the cycles deposit an excess of the co-reactant's metal, off the film's composition, with solid C favoured; the co-reactant by itself, from the clean face, goes on depositing its own metal"}, "°C": [100, 150, 200, 250, 300, 350, 400], "Mo in a cycle": [3.7, 26, 25, 23, 23, 23, 22], "Al in a cycle": [95, 7000, 89000, 560000, 3200000, 11000000, 11000000], "Mo from the precursor alone": [0, 0, 0.0066, 0.013, 0, 0, 0], "atoms from AlH3(N(CH3)3) alone, in one dose after a long exposure of the clean face": [260, 8800, 86000, 600000, 3700000, 11000000, 11000000], "where_the_layer_swings_from_cycle_to_cycle_so_that_the_last_ones'_mean_is_given": "50 °C"}, "r²SCAN+rVV10": {"outcomes": {"50 °C": "no growth of Mo, with solid AlCl3 favoured", "75 to 100 °C": "growth, with solid Mo2C favoured; the co-reactant by itself, from the clean face, goes on depositing its own metal", "125 °C": "growth, off the film's composition, with solid AlN favoured; the co-reactant by itself, from the clean face, goes on depositing its own metal", "150 to 175 °C": "the cycles deposit an excess of the co-reactant's metal, off the film's composition, with solid AlN favoured; the co-reactant by itself, from the clean face, goes on depositing its own metal", "200 to 325 °C": "the cycles deposit an excess of the co-reactant's metal, off the film's composition, with solid MoC favoured; the co-reactant by itself, from the clean face, goes on depositing its own metal", "350 °C": "the cycles deposit an excess of the co-reactant's metal, off the film's composition, with solid C favoured; the co-reactant by itself, from the clean face, goes on depositing its own metal", "375 to 400 °C": "the cycles deposit an excess of the co-reactant's metal, off the film's composition, with solid MoC favoured; the co-reactant by itself, from the clean face, goes on depositing its own metal", "425 to 650 °C": "the cycles deposit an excess of the co-reactant's metal, off the film's composition, with solid C favoured; the co-reactant by itself, from the clean face, goes on depositing its own metal"}, "°C": [100, 150, 200, 250, 300, 350, 400], "Mo in a cycle": [2.9, 4.3, 25, 25, 23, 23, 24], "Al in a cycle": [0, 95, 2200, 26000, 150000, 800000, 5600000], "Mo from the precursor alone": [0, 0, 0, 0.029, 0.0061, 0, 0], "atoms from AlH3(N(CH3)3) alone, in one dose after a long exposure of the clean face": [2.7, 120, 2600, 23000, 150000, 910000, 6700000], "still_changing_in_the_last_cycle": "375 to 400 °C", "at_50_°C_where_the_cycles_give_no_growth": {"left_on_each_nm2": {"H*": 14, "MoCl4*": 3.8, "Al*": 2.7, "Al(N(CH3)3)*": 2.3}, "most_limiting_step": "MoCl2* → MoCl* + Cl*, in the dose and purge of AlH3(N(CH3)3). Its barrier on the bare face is 0.35 eV. Made ten times faster both ways, it raises the growth a few cycles later from 1.1e-05 to 3.9e-05, the most of 10 tried that pile up no residue. Over the last 20 of 200 more cycles the mean growth is 0.0001 with that haste, and 2.9e-05 without."}}, "optB88-vdW": {"outcomes": {"50 °C": "growth; the co-reactant by itself, from the clean face, goes on depositing its own metal", "75 °C": "no growth of Mo, with solid C favoured; the co-reactant by itself, from the clean face, goes on depositing its own metal", "100 to 125 °C": "the cycles deposit an excess of the co-reactant's metal, off the film's composition, with solid Al4C3 favoured; the co-reactant by itself, from the clean face, goes on depositing its own metal", "150 °C": "the cycles deposit an excess of the co-reactant's metal, off the film's composition, with solid AlN favoured; the co-reactant by itself, from the clean face, goes on depositing its own metal", "175 to 225 °C": "the cycles deposit an excess of the co-reactant's metal, off the film's composition, with solid MoC favoured; the co-reactant by itself, from the clean face, goes on depositing its own metal", "250 to 650 °C": "the cycles deposit an excess of the co-reactant's metal, off the film's composition, with solid C favoured; the co-reactant by itself, from the clean face, goes on depositing its own metal"}, "°C": [100, 150, 200, 250, 300, 350, 400], "Mo in a cycle": [3.3, 20, 25, 23, 23, 23, 21], "Al in a cycle": [120, 13000, 160000, 1100000, 6200000, 11000000, 11000000], "Mo from the precursor alone": [0, 0, 0.0062, 0.011, 0, 0, 0], "atoms from AlH3(N(CH3)3) alone, in one dose after a long exposure of the clean face": [600, 18000, 180000, 1100000, 8100000, 11000000, 11000000], "earlier_cycles_that_did_grow_where_the_last_doesn't,_if_ten_or_more": {"75 °C": 16}, "where_the_layer_swings_from_cycle_to_cycle_so_that_the_last_ones'_mean_is_given": "50 °C"}, "RPBE": {"outcomes": {"50 to 100 °C": "growth; the co-reactant by itself, from the clean face, goes on depositing its own metal", "125 to 225 °C": "the cycles deposit an excess of the co-reactant's metal, off the film's composition; the co-reactant by itself, from the clean face, goes on depositing its own metal", "250 to 475 °C": "the cycles deposit an excess of the co-reactant's metal, off the film's composition, with solid Mo2C favoured; the co-reactant by itself, from the clean face, goes on depositing its own metal", "500 to 650 °C": "etching, with solid Mo2C favoured; the co-reactant by itself, from the clean face, goes on depositing its own metal"}, "°C": [100, 150, 200, 250, 300, 350, 400], "Mo in a cycle": [14, 27, 27, 24, 23, 22, 20], "Al in a cycle": [0, 550, 11000, 86000, 590000, 3800000, 11000000], "Mo from the precursor alone": [0, 0, 0, 0, 0, -0.083, -1.9], "atoms from AlH3(N(CH3)3) alone, in one dose after a long exposure of the clean face": [15, 590, 10000, 80000, 610000, 4000000, 11000000], "still_changing_in_the_last_cycle": "475 to 500 °C"}, "rev-vdW-DF2, if every adsorbate crowds every other": {"50 °C": "no growth of Mo, with solid MoCl2 favoured", "75 °C": "no growth of Mo", "100 to 125 °C": "no growth of Mo, with solid Mo3Al8 favoured", "150 to 200 °C": "self-limited growth, with solid Mo3Al8 favoured", "225 to 650 °C": "self-limited growth"}, "rev-vdW-DF2, if a metal atom can join or leave the film with one halogen, as at a kink": {"50 °C": "growth, with solid AlN favoured; the co-reactant by itself, from the clean face, goes on depositing its own metal", "75 °C": "growth, off the film's composition, with solid MoC favoured; the co-reactant by itself, from the clean face, goes on depositing its own metal", "100 °C": "the cycles deposit an excess of the co-reactant's metal, off the film's composition, with solid Mo3Al8 favoured; the co-reactant by itself, from the clean face, goes on depositing its own metal", "125 to 275 °C": "the cycles deposit an excess of the co-reactant's metal, off the film's composition, with solid MoC favoured; the co-reactant by itself, from the clean face, goes on depositing its own metal", "300 to 650 °C": "the cycles deposit an excess of the co-reactant's metal, off the film's composition, with solid C favoured; the co-reactant by itself, from the clean face, goes on depositing its own metal"}}, "one_simulated_cycle": {"about": "The mean of the last 31 of the 100 cycles, which swing, of rev-vdW-DF2's simulation at 50 °C, on each nm². Only the largest amounts are given.", "doses": [{"dose": "MoCl4", "gases_given_off_less_taken_up": {"MoCl4(g)": -2.6, "AlCl3(g)": 1.4, "N(CH3)3(g)": 0.87, "H2(g)": 0.11, "[MoCl4]2(g)": -0.08, "AlH3(N(CH3)3)(g)": 0.017}, "left_after_its_purge": {"H*": 14, "Al*": 12, "AlCl*": 3.6, "MoCl4*": 2.0, "AlCl3*": 1.0, "C2*": 0.88}}, {"dose": "AlH3(N(CH3)3)", "gases_given_off_less_taken_up": {"H2(g)": 5.5, "AlH3(N(CH3)3)(g)": -3.8, "N(CH3)3(g)": 2.9, "AlCl3(g)": 2.3, "AlHCl2(g)": 0.05, "MoCl4(g)": 0.013}, "left_after_its_purge": {"H*": 14, "Al*": 13, "Cl*": 4.8, "AlCl*": 3.8, "Al(N(CH3)3)*": 1.6, "C2*": 0.88}}]}, "simulated_window_up_to_400_°C": {"rev-vdW-DF2": "none", "r²SCAN+rVV10": "none", "optB88-vdW": "none", "RPBE": "none", "agreement": "No functional has one.", "rev-vdW-DF2, if every adsorbate crowds every other": "225 to 400 °C", "rev-vdW-DF2, if the steps whose tops weren't found have no barrier": "none", "rev-vdW-DF2, if a metal atom can join or leave the film with one halogen, as at a kink": "none"}}